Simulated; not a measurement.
{"formula": "RbNdTe4", "space_group": "P4/nbm", "property": "lattice thermal conductivity", "of": {"temperature_K": 300}, "method": {"name": "the phonons' Boltzmann equation with three-phonon, four-phonon and isotope scattering, and wave-like tunnelling between branches, on forces from r²SCAN+rVV10", "program": "Our DFT code, phono3py 4.13 and FourPhonon 1.3, with our own scripts for the force constants", "known_error": "In our test of r²SCAN near 300 K on 44 crystals that are bonded in three dimensions, it lay typically 13% above single crystals' measured values and 50% above polycrystals', and one in ten was off by a factor of 2."}, "notes": ["The conductivity is a mean over directions, for the perfect lattice as it is at 0 K, whether or not that survives to this temperature.", "The force constants were fitted to the forces in 76 randomly displaced supercells, with Born charges found by perturbation theory in our DFT code with r²SCAN.", "The strongest bonds set the cubic forces' share, which says little of a loosely held atom.", "The carriers' medians are weighted by the heat that each mode carries, and that of the free path needn't be the product of the other two. These medians follow whichever modes still carry the heat, so more scattering can raise them.", "The carriers' speed along a direction is only its part that way, and the figures that name no direction are of the mean.", "Branches are counted from the lowest at each wavevector.", "The phonons' mesh has 847 wavevectors, and a listed mode's share of the heat is that of all its equivalent wavevectors together. The modes nearest Γ also stand for the longer waves that the mesh misses, so their shares, and those of the lowest frequencies, depend on the mesh.", "Tunnelling between branches is in the conductivity, and is left out of the shares of the heat and of the medians.", "The 4f levels of Nd, which scatter phonons and hold heat in a real crystal, are left out.", "Wavevectors q are in the reciprocal axes of the conventional cell.", "Our tests of these vibrations against measurement had no crystal with a partly filled 4f shell in the core.", "The values leave out spin–orbit coupling.", "The remaining notes are on the crystal's structure and ground state.", "Nd is calculated as trivalent, with its 4f electrons held in the core, so their moment and levels are left out. Its PAW file is pslibrary's, regenerated with an added f projector that was set by agreement with VASP.", "Without spin–orbit coupling, a narrow gap in r²SCAN+rVV10 of a compound of Sb, Te, Hg or Tl can be too wide as well as too narrow.", "The ground state's values with spin–orbit coupling are our DFT code's without it, plus the changes that VASP finds in r²SCAN, since our DFT code can't add it with our PAW files that hold 4f electrons in the core."], "structure": {"origin_choice": 2, "cell": {"a": 6.939, "c": 9.04}, "sites": [["Rb", "2a", 0.25, 0.25, 0], ["Nd", "2b", 0.25, 0.25, 0.5], ["Te", "8m", 0.1076, 0.8924, 0.2904]], "relaxed_in": "r²SCAN+rVV10", "starting_structure": "a measured one from the Crystallography Open Database"}, "values": {"conductivity_W_per_m_K": 1.3, "conductivity_by_axis_W_per_m_K": {"a": 1.6, "b": 1.6, "c": 0.61}, "isotopically_pure_conductivity_W_per_m_K": 1.3, "conductivity_in_100_nm_grains_W_per_m_K": 0.97, "conductivity_by_axis_within_one_100_nm_grain_W_per_m_K": {"a": 1.2, "b": 1.2, "c": 0.46}, "frequency_below_which_heat_is_carried_in_100_nm_grains_cm-1": {"50%": 38, "90%": 79}, "percent_of_heat_by_the_lowest_three_branches_in_100_nm_grains": 59, "lattice_thermal_diffusivity_mm2_per_s": 1.1, "isochoric_heat_capacity_MJ_per_m3_K": 1.12, "heat_carriers": {"median_free_path_nm": 19, "median_speed_km_per_s": 1.6, "median_lifetime_ps": 11, "percent_of_heat_capacity_that_carries_half_the_heat": 1.3}, "heat_carriers_along_the_best_direction": {"median_speed_km_per_s": 1.4, "median_lifetime_ps": 10, "percent_of_heat_capacity_that_carries_half_the_heat": 0.84}, "heat_carriers_along_the_worst_direction": {"median_speed_km_per_s": 0.91, "median_lifetime_ps": 14, "percent_of_heat_capacity_that_carries_half_the_heat": 0.41}, "frequency_below_which_heat_is_carried_cm-1": {"50%": 33, "90%": 72}, "percent_of_heat_by_frequency_cm-1": {"0 to 20": 28, "20 to 30": 18, "30 to 40": 17, "40 to 50": 13, "50 to 60": 6, "60 to 70": 7, "70 to 80": 4, "80 to 90": 3, "over 90": 4}, "percent_of_heat_by_branch": {"1": 19, "2": 24, "3": 25, "4": 7, "5": 3, "6": 1, "7 to 36": 22}, "modes_that_carry_the_most_heat": [{"branch": 3, "at": "q = (1/11, 0, 0)", "equivalent_wavevectors": 4, "frequency_cm-1": 14, "speed_km_per_s": 3.2, "lifetime_ps": 99, "percent_of_heat": 6.8}, {"branch": 1, "at": "q = (1/11, 0, 1/7)", "equivalent_wavevectors": 8, "frequency_cm-1": 12, "speed_km_per_s": 1.6, "lifetime_ps": 81, "percent_of_heat": 2.8}, {"branch": 2, "at": "q = (1/11, 0, 0)", "equivalent_wavevectors": 4, "frequency_cm-1": 11, "speed_km_per_s": 2.5, "lifetime_ps": 60, "percent_of_heat": 2.5}, {"branch": 3, "at": "q = (1/11, 1/11, 0)", "equivalent_wavevectors": 4, "frequency_cm-1": 24, "speed_km_per_s": 3.7, "lifetime_ps": 30, "percent_of_heat": 2.4}, {"branch": 3, "at": "q = (2/11, 1/11, 1/7)", "equivalent_wavevectors": 16, "frequency_cm-1": 36, "speed_km_per_s": 3.1, "lifetime_ps": 11, "percent_of_heat": 1.9}, {"branch": 2, "at": "q = (2/11, 1/11, 0)", "equivalent_wavevectors": 8, "frequency_cm-1": 18, "speed_km_per_s": 2.4, "lifetime_ps": 35, "percent_of_heat": 1.9}, {"branch": 3, "at": "q = (1/11, 1/11, 1/7)", "equivalent_wavevectors": 8, "frequency_cm-1": 26, "speed_km_per_s": 3.4, "lifetime_ps": 16, "percent_of_heat": 1.9}, {"branch": 2, "at": "q = (1/11, 0, 1/7)", "equivalent_wavevectors": 8, "frequency_cm-1": 14, "speed_km_per_s": 2.2, "lifetime_ps": 30, "percent_of_heat": 1.9}], "heat_capacity_weighted_anharmonic_linewidth_percent_of_frequency": 2.4, "cubic_forces_at_classical_thermal_displacements_percent_of_harmonic": 22, "four_phonon_percent_of_heat_carrying_phonons_scattering": 7, "tunnelling_percent_of_conductivity": 8}, "ground_state": {"method": "r²SCAN+rVV10", "program": "our DFT code", "energy_above_hull_meV_per_atom": 0, "magnetic_order_without_4f_moments": "none"}, "notes_on_the_results": {"notes": ["The conductivity would be 7% higher without four-phonon scattering, and unchanged in the relaxation-time approximation.", "Our own correction for the longest sound waves, which phono3py's mesh samples poorly, gives 9% of the conductivity.", "The grains' walls are taken to scatter every phonon. The conductivity in grains includes 0.11 W/(m K) of tunnelling, which was calculated again with the walls' scattering added to the modes' widths. The values by axis within one grain include tunnelling.", "Tunnelling isn't calculated again for the mean values without four-phonon scattering and with one isotope of each element, but is held at 0.11 W/(m K).", "By the fitted force constants, the lowest optical mode at Γ is 32 cm⁻¹, with 71% of its kinetic energy on Te and 25% on Nd; and the lowest mode of the waves that double the cell, at Z, is 22 cm⁻¹, moving the atoms mostly perpendicular to c, with 77% of its kinetic energy on Te and 23% on Nd. Under 40 cm⁻¹ the fit can be off by tens of cm⁻¹, and can hide a weak instability. A mode can be low because its atoms are heavy, so these shares needn't show which atom is held most loosely.", "A separate calculation of its harmonic spectrum, by frozen waves, found no imaginary mode at its own wavevectors."]}, "run_times": {"this_property": ["Drawing of randomly displaced supercells: 1 s on 4 vCPUs (AMD EPYC).", "Our DFT code, r²SCAN+rVV10 single point, 80 runs: from 26 s (36 atoms, 18 k-points) to 1.7 min (60 atoms, 20 k-points) on 16 vCPUs (AMD EPYC), summing to 73 min.", "Our DFT code, r²SCAN DFPT permittivity and Born charges with their ground state (12 atoms, 64 k-points, 240-point k-mesh for the field's response in a reduced basis): 7.0 min on 16 vCPUs (AMD EPYC).", "phono3py and FourPhonon, phonon Boltzmann transport with three-phonon scattering and randomly sampled four-phonon processes, after a fit of force constants to given forces (12 atoms, 847 three-phonon q-points): 4.1 min on 16 vCPUs (AMD EPYC).", "Together these used 22 vCPU-hours."]}}